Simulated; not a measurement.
{"formula": "La3Ni4Si4", "space_group": "Immm", "property": "plasma frequency and Fermi velocity", "method": {"name": "r²SCAN", "program": "The DFT code and BoltzTraP2 26.3.1", "known_error": "In our tests on 28 metals, its plasma frequencies missed the measured ones by 13% in the median and were mostly too high, most of all in the magnets Fe and FeSn, at 1.7 and 2.6 times the measured."}, "notes": ["BoltzTraP2 interpolated the bands from 1235 irreducible k-points. The sums over the Fermi surface are at 300 K, without spin–orbit coupling. The plasma frequency is Drude's, unscreened. All electrons are taken to have one mean free path λ, which isn't calculated. Correlations that make electrons heavier are left out."], "values": {"plasma_frequency_eV": 3.25, "rms_fermi_velocity_1e5_m_per_s": 3.13, "resistivity_times_mean_free_path_1e-16_ohm_m2": 16.0, "lowest_plasma_frequency_eV": 2.7, "highest_plasma_frequency_eV": 3.61, "resistivity_times_mean_free_path_along_best_axis_1e-16_ohm_m2": 12.7, "resistivity_times_mean_free_path_along_worst_axis_1e-16_ohm_m2": 23.9}, "structure": {"cell": {"a": 4.103, "b": 4.214, "c": 23.509}, "sites": [["La", "2a", 0, 0, 0], ["La", "4j", 0.5, 0, 0.1501], ["Ni", "4i", 0, 0, 0.2482], ["Ni", "4j", 0.5, 0, 0.3995], ["Si", "4i", 0, 0, 0.4477], ["Si", "4j", 0.5, 0, 0.2982]], "relaxed_in": "r²SCAN", "starting_structure": "a calculated one from the Materials Project"}, "ground_state": {"method": "r²SCAN", "program": "dft", "energy_above_hull_meV_per_atom": 11, "magnetic_order": "none"}, "notes_on_the_results": {"notes": ["The plasma frequency is 3.61 eV along a, 3.37 along b and 2.70 along c, with a root mean square of 3.25.", "The resistivity times λ is 12.7 × 10⁻¹⁶ Ω m² along a, 14.9 along b and 23.9 along c, with a harmonic mean of 16.0."]}, "run_times": {"this_property": ["r²SCAN single point with band energies, 7 runs (11 atoms, 240 k-points): from 8 s (bands at 82 k-points) to 87 s (bands at 1,235 k-points) on 16 vCPUs (AMD EPYC), summing to 2.9 min.", "BoltzTraP2, band interpolation and Boltzmann transport, 4 runs (11 atoms, 8 bands): from 3 s (82 irreducible k-points) to 14 s (1,235 irreducible k-points) on 4 vCPUs (AMD EPYC), summing to 25 s.", "Together these used 48 vCPU-minutes."]}}